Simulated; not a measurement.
{"formula": "NiRhIr2", "space_group": "I-4m2", "property": "orbital make-up of the electronic states", "method": {"name": "r²SCAN, with Löwdin's projections of the states", "program": "our DFT code", "known_error": "In our tests on 61 crystals, our DFT code and VASP agreed within 0.05 eV on a centre and 1 point on a share nine times in ten, but another choice of orbitals often changes a share by 10 to 60% of itself, and typically moves a centre by 0.1 eV, or by 0.3 for an early metal's d and 0.7 for a metal's p."}, "notes": ["Our DFT code projects the states on free atoms' orbitals, made orthogonal by Löwdin's method, and our own script averages over energy, so counts and shares are approximate.", "A shell's centre is the mean energy of the middle 80% of its filled states, over all its element's atoms, and its marks are the means around their 10% and 90% points. Its count includes its share of the bonds, so a formally empty shell has one too.", "Energies are from the Fermi level, and states are counted down to −12 eV. A shell may have gaps between its marks, so its centre is a mean and needn't be a level. Weight in a distant band can pull a mark far out, and the centre too.", "Densities of states are of both spins, and are converged to about 5%, except beside narrow peaks and in dips. Those at the Fermi level are averaged over about 0.1 eV, so beside a steep edge they take in its tail.", "The rest of the states lies in shells that aren't named, such as most elements' outer s, or in no orbital, as between the atoms. Most metals' empty p shells aren't projected on, so their neighbours' counts and shares take in part of that weight.", "These states are calculated without spin–orbit coupling, which would split Ir 5d.", "The remaining notes are on the crystal's structure and ground state.", "r²SCAN can give a metal moments that are too large, or that the real one lacks, and can choose the wrong order."], "caution": "The crystal's structure or ground state is in some doubt; see the notes after the results.", "values": {"filled_shells": {"Ni 3d": {"electrons_per_atom": 8.7, "centre_eV": -2.14, "lower_mark_eV": -4.4, "upper_mark_eV": -0.6}, "Rh 4d": {"electrons_per_atom": 8.2, "centre_eV": -3.26, "lower_mark_eV": -6.1, "upper_mark_eV": -0.7}, "Ir 5d": {"electrons_per_atom": 7.9, "centre_eV": -3.68, "lower_mark_eV": -6.2, "upper_mark_eV": -0.8}}, "states_at_the_fermi_level_per_eV_per_atom": 1.09, "mean_states_per_eV_per_atom_in_ranges_from_the_fermi_level": {"−1.5 to 0 eV": 1.36, "−0.3 to 0 eV": 1.22, "0 to 0.3 eV": 0.9, "0 to 1.5 eV": 0.93}, "shares_at_the_fermi_level_percent": {"Ir 5d": 43, "Ni 3d": 29, "Rh 4d": 23, "the rest": 5}, "states_at_the_fermi_level_per_eV_per_atom_of_its_element": {"Ni 3d": 1.28, "Rh 4d": 1.0, "Ir 5d": 0.93}}, "structure": {"cell": {"a": 3.753, "c": 7.534}, "sites": [["Ni", "2a", 0, 0, 0], ["Rh", "2c", 0, 0.5, 0.25], ["Ir", "2b", 0, 0, 0.5], ["Ir", "2d", 0, 0.5, 0.75]], "relaxed_in": "r²SCAN", "starting_structure": "a calculated one from the Alexandria database"}, "ground_state": {"method": "r²SCAN", "program": "our DFT code", "energy_above_hull_meV_per_atom": 17, "magnetic_order": "ferromagnetic", "kind_of_order_is_decided_in_this_method": false}, "notes_on_the_results": {"notes": ["Within 1.5 eV of the Fermi level the density of states, per eV and atom and averaged over about 0.1 eV, is highest (1.54) at −1.30 eV. Within 1.5 eV of the Fermi level it is lowest (0.48) at the upper end of that range.", "The remaining notes are on the crystal's structure and ground state.", "The magnetic order is undecided, since the lowest states are too close to rank with confidence."]}, "run_times": {"this_property": ["Our DFT code, r²SCAN single point with density of states (4 atoms, 11×11×11 k-mesh, 20×20×20 k-mesh for the density of states, spin-polarised): 40 s on 16 vCPUs (AMD EPYC)."]}}